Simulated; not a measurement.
{"property": "XPS core-level shifts at a defect", "host": "zinc-blende CdTe", "formula": "CdTe", "space_group": "F-43m", "defect": "Na on a site of Cd next to a vacancy of Te", "symbol": "Na_Cd–v_Te(+1)", "charge": 1, "series": ["Core-level shifts of Na in zinc-blende CdTe", "Core-level shifts of the host's atoms around a guest on a site of Cd next to a vacancy of Te in zinc-blende CdTe"], "method": "Every value is calculated by DFT, and not measured, in the plane-wave PAW program VASP 6.6.1. The cell has 216 sites, on a lattice from r²SCAN in our DFT code, with one mean-value k-point, a cutoff of 320 eV, a finer grid for the density than usual and the PAW files Cd, Na_pv and Te_GW. The start is the lowest state of this charge in an earlier search of many sites, shapes and spins, in r²SCAN and HSE06. Its relaxation is in the meta-GGA r²SCAN, as a closed shell. That state's bonds, charges and core levels are used to choose at most three atoms, within 5.5 Å of the defect. On that structure, r²SCAN, the screened hybrid HSE06 and the GGA PBEsol give each one's binding energy as the difference of two total energies (ΔSCF), without and with a whole core hole. Its electron leaves the cell, the valence electrons relax, and the atoms and the other core electrons are held. The hole has no spin, and there is no spin–orbit coupling. Such an energy holds a constant of the PAW file, so only its shift is given, from a reference in the same supercell. Our own code aligns each cell with the perfect one by its far atoms' core levels, and takes out the potential of a charged defect's images, as Kumagai and Oba's point charges (Phys. Rev. B 89, 195205) in the crystal's calculated static permittivity. Bader charges are from critic2, with the smooth valence density summed in the whole density's basins, so they can differ from all-electron ones. The warm-ups start from neutral atoms' density, which in a charged cell draws a harmless warning from VASP's mixer (BRMIX).", "definitions": "A positive shift is to a higher binding energy. It's that between two peaks of one sample, with one Fermi level, in the limit of few defects. A defect that moves the Fermi level also moves all the peaks together, which isn't counted. A charged defect's own potential is counted, with no screening by free carriers or by a nearby defect of the other sign. The initial-state part is from the Kohn–Sham core level in the ground state, and the screening part is the rest, which is negative where the electrons screen the hole better than at the reference. The final state is the one that an SCF with a closed shell reached, and there are no satellites, widths or intensities. Few atoms lie beside a dilute defect, so a shift doesn't show that its peak could be seen. A small v is a vacancy.", "lab_check": "This method missed its lab check, whose mark was a mean miss of 25%. On 36 shifts of a host's atom with one or two known bonds changed, r²SCAN's mean miss was 0.63 eV, or 56% of the measured shifts' mean size (59% in HSE06 and 52% in PBEsol). Of the 34 that were measured at 0.3 eV or more, it gave 33 the right sign and 1 almost no shift, but it gave the smaller shift of Si–H in silicon the wrong sign. All are lines of O, C, Si, Ge or As, so no metal's line was checked, and none was measured at a lone defect in a bulk crystal. They are of the same bond at a surface, at an interface or in a film, where its strain, screening and charge differ. Our shift was too large in 13 of the 14 where our defect was charged (mostly O–H), and too small in 15 of the 22 where it was neutral. On 6 shifts between two forms of a guest, mostly in heavily doped or implanted samples, r²SCAN's mean miss was 2.55 eV (89%), with every sign right. Most of that miss is from two shifts in SiO₂ between forms of opposite charge, which it made about 2.5 times too large.", "known_error": "In our tests in r²SCAN, a cell about twice as large moved 35 shifts at 16 charged defects by a mean 0.02 eV (1.5% of their mean size) and at most 0.08, and 12 shifts at 6 neutral ones by a mean 0.04 eV (6%) and at most 0.15, at a deep defect in silicon. A cutoff of 600 eV with harder PAW files for the light elements moved 20 shifts by a mean 0.01 eV (0.7%). Like atoms' core levels in the perfect cells differ by up to 0.04 eV, and mostly by under 0.01, so a shift of under 0.1 eV means little. Searching 61 defects again, with three times the random moves, found a lower state at 7 of their 183 stable charges (4%).", "lines": [{"line": "Na 1s", "atom": "Na1", "which": "the defect's own Na", "neighbours_in_r²SCAN": "3 Te at 2.95 Å", "Bader_charge_in_r²SCAN_e": 0.83, "against": "the line of Na_Cd(-1) in the same crystal", "shift_eV": {"r²SCAN": 1.5, "HSE06": 1.54, "PBEsol": 1.45}, "agreement_between_methods": "The three methods agree on the sign. They span 0.09 eV, or 6% of their mean size.", "parts_in_r²SCAN_eV": {"initial_state": 1.35, "screening": 0.15}, "alignment_and_images_included_in_r²SCAN_eV": 0.33, "reference_sites_in_r²SCAN": [{"neighbours": "4 Te at 2.95 to 2.96 Å", "Bader_charge_e": 0.81}]}, {"line": "Te 3d", "atom": "Te3", "which": "the Te whose bonds the defect changes most, or one of several such, which is on or near a site of its own, 3.0 Å from the nearest part of the defect", "neighbours_in_r²SCAN": "3 Cd at 2.79 to 2.81 Å and 1 Na at 2.95 Å", "Bader_charge_in_r²SCAN_e": -0.74, "against": "the line of Te in the perfect crystal", "shift_eV": {"r²SCAN": -0.13, "HSE06": -0.14, "PBEsol": -0.13}, "agreement_between_methods": "The three methods agree on the sign. They span 0.01 eV, or 8% of their mean size.", "parts_in_r²SCAN_eV": {"initial_state": -0.23, "screening": 0.1}, "alignment_and_images_included_in_r²SCAN_eV": 0.14, "reference_sites_in_r²SCAN": [{"neighbours": "4 Cd at 2.84 Å", "Bader_charge_e": -0.61}]}, {"line": "Cd 3d", "atom": "Cd5", "which": "the Cd whose bonds the defect changes most, or one of several such, which is on or near a site of its own, 3.6 Å from the nearest part of the defect", "neighbours_in_r²SCAN": "3 Te at 2.76 Å", "Bader_charge_in_r²SCAN_e": 0.56, "against": "the line of Cd in the perfect crystal", "shift_eV": {"r²SCAN": 0.77, "HSE06": 0.8, "PBEsol": 0.71}, "agreement_between_methods": "The three methods agree on the sign. They span 0.09 eV, or 12% of their mean size.", "parts_in_r²SCAN_eV": {"initial_state": 0.7, "screening": 0.07}, "alignment_and_images_included_in_r²SCAN_eV": 0.14, "reference_sites_in_r²SCAN": [{"neighbours": "4 Te at 2.84 Å", "Bader_charge_e": 0.61}]}], "structure_in_r²SCAN": {"shape": "One Na lies on a 4-fold site of Cd, with 3 Te at 2.95 Å. A 4-fold site of Te is empty, 2.62 Å from the Na.", "largest_force_eV_per_Å": 0.02, "triplet_above_the_closed_shell_at_this_structure_and_k_point_eV": 1.65, "nearest_and_most_shifted_atoms": {"columns": "atom, x, y and z (Å from the defect's middle), Bader charge (e), and initial-state shift (eV; Cd 3d, Na 1s and Te 3d) from its own site in the perfect crystal, or for one of the defect's own atoms from its reference", "rows": ["Na1 0.755 -0.755 0.756 +0.83 +1.35", "Te2 -0.797 -2.530 2.528 -0.74 -0.23", "Te3 2.530 0.799 2.529 -0.74 -0.23", "Te4 2.530 -2.530 -0.799 -0.74 -0.23", "Cd5 -2.822 2.820 1.337 +0.56 +0.70", "Cd6 1.339 2.818 -2.825 +0.56 +0.70", "Cd7 -2.823 -1.340 -2.823 +0.56 +0.70", "Cd8 -2.360 -0.968 4.228 +0.60 +0.14", "Cd9 0.966 2.362 4.227 +0.60 +0.13", "Cd10 -2.359 -4.229 0.967 +0.60 +0.14", "Cd11 4.228 2.362 0.965 +0.60 +0.14", "Cd12 0.968 -4.229 -2.362 +0.60 +0.13", "Cd13 4.230 -0.967 -2.362 +0.60 +0.13", "Te14 -0.792 4.066 -4.068 -0.60 +0.43", "Te15 -4.067 4.067 -0.793 -0.60 +0.43", "Te16 -4.069 0.790 -4.069 -0.60 +0.43", "Te17 2.580 4.061 -0.696 -0.60 +0.37", "Te18 -0.693 4.063 2.578 -0.60 +0.37"]}, "references": {"Na_Cd(-1)": "One Na lies on a 4-fold site of Cd, with 4 Te at 2.95 to 2.96 Å."}, "primitive_cell_Å": ["3.2787 -3.2787 0.0000", "-3.2787 0.0000 -3.2787", "3.2787 3.2787 0.0000"], "supercell_matrix": [[-3, -6, -3], [-3, 0, 3], [-3, 0, -3]], "nearest_image_Å": 19.7}, "run_times": ["r²SCAN relaxation in VASP, with core levels and a triplet's single point, 2 runs (215 to 216 atoms): 4,676 to 8,187 s each on 16 vCPUs (AMD EPYC, Intel Xeon).", "r²SCAN relaxation of the perfect cell in VASP, with core levels (216 atoms): 1,963 s on 16 vCPUs (AMD EPYC).", "r²SCAN single point in VASP, and its Bader charges in critic2, 3 runs (215 to 216 atoms): 1,507 to 2,057 s each on 16 vCPUs (AMD EPYC, Intel Xeon).", "r²SCAN single points without a core hole and with each, in VASP, from a semilocal warm-up, 4 runs (215 to 216 atoms): 1,756 to 4,778 s each on 16 vCPUs (AMD EPYC, Intel Xeon).", "HSE06 single point without a core hole, in VASP, from a semilocal warm-up, 3 runs (215 to 216 atoms): 4,030 to 5,600 s each on 16 vCPUs (AMD EPYC, Intel Xeon).", "HSE06 single point with a core hole, in VASP, from a semilocal warm-up, 6 runs (215 to 216 atoms): 5,626 to 10,576 s each on 16 vCPUs (AMD EPYC, Intel Xeon).", "PBEsol single points without a core hole and with each, in VASP, from a semilocal warm-up, 4 runs (215 to 216 atoms): 1,338 to 2,583 s each on 16 vCPUs (AMD EPYC, Intel Xeon).", "PBEsol single point without a core hole, in VASP, from a semilocal warm-up (216 atoms): 635 s on 16 vCPUs (Intel Xeon)."]}